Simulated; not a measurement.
{"formula": "BaSrBiSbO6", "space_group": "R3", "property": "orbital make-up of the electronic states", "method": {"name": "r²SCAN, with Löwdin's projections of the states", "program": "our DFT code", "known_error": "In our tests on 61 crystals, our DFT code and VASP agreed within 0.05 eV on a centre and 1 point on a share nine times in ten, but another choice of orbitals often changes a share by 10 to 60% of itself, and typically moves a centre by 0.1 eV, or by 0.3 for an early metal's d and 0.7 for a metal's p."}, "notes": ["Our DFT code projects the states on free atoms' orbitals, made orthogonal by Löwdin's method, and our own script averages over energy, so counts and shares are approximate.", "A shell's centre is the mean energy of the middle 80% of its filled states, over all its element's atoms, and its marks are the means around their 10% and 90% points. Its count includes its share of the bonds, so a formally empty shell has one too.", "What a shell has below the lowest energy that is counted, as in the 2s bands of N, O and F, is left out, so its count can be short.", "Energies are from the valence-band top, and states are counted down to −12 eV, or −17 for Ba 5p, Bi 6s and Sb 5s. A shell may have gaps between its marks, so its centre is a mean and needn't be a level. Weight in a distant band can pull a mark far out, and the centre too.", "The shares of the highest filled and the lowest empty state are means over any states that are degenerate with them. Those within 0.3 eV can differ, since a flatter band nearby can outweigh that state.", "The rest of the states lies in shells that aren't named, such as most elements' outer s, or in no orbital, as between the atoms. Most metals' empty p shells aren't projected on, so their neighbours' counts and shares take in part of that weight.", "The empty d shells of Ba and Sr are projected on for the shares, and not for the counts.", "The d shells of Ba and Sr are wide enough to take in part of the neighbours' states, so their weight in the filled states can be too high.", "These states are calculated without spin–orbit coupling, which would split Ba 5p, Bi 6p and Sb 5p.", "The remaining notes are on the crystal's structure and ground state.", "With spin–orbit coupling a gap in r²SCAN is usually too narrow, so it needn't be nearer the real one than the gap without."], "structure": {"cell": {"a": 6.05, "c": 14.47}, "sites": [["Ba", "3a", 0, 0, 0], ["Sr", "3a", 0, 0, 0.4884], ["Bi", "3a", 0, 0, 0.7485], ["Sb", "3a", 0, 0, 0.2491], ["O", "9b", 0.0333, 0.5758, 0.9984], ["O", "9b", 0.1036, 0.3654, 0.8382]], "relaxed_in": "r²SCAN", "starting_structure": "a calculated one from the Materials Project"}, "values": {"filled_shells": {"Ba 5p": {"electrons_per_atom": 5.9, "centre_eV": -11.37, "lower_mark_eV": -11.5, "upper_mark_eV": -10.4}, "Bi 6s": {"electrons_per_atom": 1.8, "centre_eV": -8.15, "lower_mark_eV": -10.8, "upper_mark_eV": -0.4}, "Bi 6p": {"electrons_per_atom": 1.3, "centre_eV": -4.49, "lower_mark_eV": -7.0, "upper_mark_eV": -2.6}, "Sb 5s": {"electrons_per_atom": 0.7, "centre_eV": -8.28, "lower_mark_eV": -10.6, "upper_mark_eV": -5.6}, "Sb 5p": {"electrons_per_atom": 1.1, "centre_eV": -4.93, "lower_mark_eV": -6.6, "upper_mark_eV": -3.0}, "O 2p": {"electrons_per_atom": 5.2, "centre_eV": -2.66, "lower_mark_eV": -5.8, "upper_mark_eV": -1.3}}, "shares_within_0.3_eV_of_the_valence_band_top_percent": {"O 2p": 74, "Bi 6s": 20, "Sb 5p": 1, "the rest": 4}, "shares_within_0.3_eV_of_the_conduction_band_bottom_percent": {"Bi 6p": 37, "Sb 5s": 22, "O 2p": 21, "Ba 5d": 1, "Sr 4d": 1, "Sb 5p": 1, "the rest": 17}, "shares_of_the_highest_filled_state_percent": {"O 2p": 74, "Bi 6s": 21, "Sb 5s": 1, "the rest": 3}, "shares_of_the_lowest_empty_state_percent": {"Bi 6p": 38, "Sb 5s": 24, "O 2p": 19, "Ba 5d": 1, "Sr 4d": 1, "the rest": 17}}, "ground_state": {"method": "r²SCAN", "program": "our DFT code", "energy_above_hull_meV_per_atom": 21, "magnetic_order": "none"}, "notes_on_the_results": {"notes": ["The highest energy at which Ba 5p holds most of the states is −11.19 eV, with no empty range between that and the next filled states.", "The remaining notes are on the crystal's structure and ground state.", "Without spin–orbit coupling, a wide gap in r²SCAN of an oxide of Bi is typically within about 10% of the measured edge of absorption."]}, "run_times": {"this_property": ["Our DFT code, r²SCAN single point with density of states, 2 runs (10 atoms, 5×5×5 k-mesh, 11×11×11 k-mesh for the density of states): 19 to 20 s each on 16 vCPUs (AMD EPYC).", "Of these, the runs added for the analysis of the shells (methods run: r²SCAN) used 5.1 vCPU-minutes.", "Of these, the runs added for the analysis of the band edges (methods run: r²SCAN) used 5.3 vCPU-minutes.", "A calculation may also rest on runs that weren't added for it."]}}